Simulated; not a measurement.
{"series": "A free film of a compound in the phase tetragonal (P4₂/nmc) with (110) faces, 6 layers of cations thick, at its crystal's own lattice, with 1 × (O added as a peroxide) on each face of the cell", "what_changes": "the compound", "about": "These values are gathered from the members' own records, and the series may have further members that aren't given here. A pair of members is compared in the methods that have both. The methods disagree on it if two put it in opposite orders, each by more than any stated margin, and it's otherwise too close to tell if one is within that margin. Signs are counted likewise. A percentage is null where the mean size is within the margin. Agreement between methods doesn't show that they're right.", "quantities": [{"quantity": "the mean surface energy of its two faces, against free O2 at 0 K, in J/m²", "methods_and_checks": ["Single points, in VASP unless another code is named, on r²SCAN+rVV10 structures that the learned potential PET-MAD searched, at 0 K with static nuclei. One-shot HSE06 is HSE06's energy and levels on r²SCAN+rVV10's orbitals, without self-consistency. It hasn't been checked against measurements. A search with twice the effort, from another seed, found a lower form, by over 0.02 J/m², in 3 of 34 films with an ending or moved ions that keep their phase. The largest gain was 0.09 J/m², or 8% of their mean surface energy. The records give the forms so found, but a film with no such start may have missed as much."], "members": [{"member": "HfO2", "note": "A film that we count as having left this phase is 0.59 J/m² lower in r²SCAN+rVV10. Any faces with which it leaves its phase are passed over, so its faces needn't be those that it has at other thicknesses.", "r²SCAN+rVV10": 2.133, "r²SCAN": 1.924, "PBEsol": 1.767, "LDA": 1.901, "one-shot HSE06": 1.894, "HSE06": 1.889}, {"member": "ZrO2", "note": "A film that we count as having left this phase is 0.42 J/m² lower in r²SCAN+rVV10. Any faces with which it leaves its phase are passed over, so its faces needn't be those that it has at other thicknesses. The bare film that its change counts from is only metastable, 0.54 J/m² over one that has left the phase, in r²SCAN+rVV10.", "r²SCAN+rVV10": 1.99, "r²SCAN": 1.803, "PBEsol": 1.66, "LDA": 1.791, "one-shot HSE06": 1.809, "HSE06": 1.801}, {"member": "Hf0.5Zr0.5O2", "note": "A film that we count as having left this phase is 0.49 J/m² lower in r²SCAN+rVV10. Any faces with which it leaves its phase are passed over, so its faces needn't be those that it has at other thicknesses. The bare film that its change counts from is only metastable, 0.64 J/m² over one that has left the phase, in r²SCAN+rVV10.", "r²SCAN+rVV10": 2.038, "r²SCAN": 1.839, "PBEsol": 1.698, "LDA": 1.833, "one-shot HSE06": 1.829, "HSE06": 1.823}], "agreement": {"margin": 0.02, "all methods": {"on_each_member's_sign": {"agree": 3, "disagree": 0}, "on_each_pair's_order": {"agree": 2, "disagree": 0, "too_close_to_tell": 1}}, "r²SCAN against r²SCAN+rVV10": {"on_each_member's_sign": {"agree": 3, "disagree": 0}, "on_each_pair's_order": {"agree": 3, "disagree": 0}, "mean_difference": -0.198, "mean_absolute_difference_as_percent_of_the_mean_size": 9.7, "mean_absolute_difference_in_changes_between_members_as_percent_of_their_mean_size": 15.4}, "PBEsol against r²SCAN+rVV10": {"on_each_member's_sign": {"agree": 3, "disagree": 0}, "on_each_pair's_order": {"agree": 3, "disagree": 0}, "mean_difference": -0.345, "mean_absolute_difference_as_percent_of_the_mean_size": 16.8, "mean_absolute_difference_in_changes_between_members_as_percent_of_their_mean_size": 25.2}, "LDA against r²SCAN+rVV10": {"on_each_member's_sign": {"agree": 3, "disagree": 0}, "on_each_pair's_order": {"agree": 3, "disagree": 0}, "mean_difference": -0.212, "mean_absolute_difference_as_percent_of_the_mean_size": 10.3, "mean_absolute_difference_in_changes_between_members_as_percent_of_their_mean_size": 23.1}, "one-shot HSE06 against r²SCAN+rVV10": {"on_each_member's_sign": {"agree": 3, "disagree": 0}, "on_each_pair's_order": {"agree": 2, "disagree": 0, "too_close_to_tell": 1}, "mean_difference": -0.21, "mean_absolute_difference_as_percent_of_the_mean_size": 10.2, "mean_absolute_difference_in_changes_between_members_as_percent_of_their_mean_size": 40.6}, "HSE06 against r²SCAN+rVV10": {"on_each_member's_sign": {"agree": 3, "disagree": 0}, "on_each_pair's_order": {"agree": 3, "disagree": 0}, "mean_difference": -0.216, "mean_absolute_difference_as_percent_of_the_mean_size": 10.5, "mean_absolute_difference_in_changes_between_members_as_percent_of_their_mean_size": 38.5}}}, {"quantity": "the film's energy over the compound's usual crystal, against free O2 at 0 K, in meV per cation", "methods_and_checks": ["Single points, in VASP unless another code is named, on r²SCAN+rVV10 structures that the learned potential PET-MAD searched, at 0 K with static nuclei. One-shot HSE06 is HSE06's energy and levels on r²SCAN+rVV10's orbitals, without self-consistency. It hasn't been checked against measurements. A search with twice the effort, from another seed, found a lower form, by over 0.02 J/m², in 3 of 34 films with an ending or moved ions that keep their phase. The largest gain was 0.09 J/m², or 8% of their mean surface energy. The records give the forms so found, but a film with no such start may have missed as much."], "members": [{"member": "HfO2", "note": "A film that we count as having left this phase is 0.59 J/m² lower in r²SCAN+rVV10. Any faces with which it leaves its phase are passed over, so its faces needn't be those that it has at other thicknesses.", "r²SCAN+rVV10": 704.8, "r²SCAN": 667.9, "PBEsol": 612.8, "LDA": 628.7, "one-shot HSE06": 667.9, "HSE06": 665.7}, {"member": "ZrO2", "note": "A film that we count as having left this phase is 0.42 J/m² lower in r²SCAN+rVV10. Any faces with which it leaves its phase are passed over, so its faces needn't be those that it has at other thicknesses. The bare film that its change counts from is only metastable, 0.54 J/m² over one that has left the phase, in r²SCAN+rVV10.", "r²SCAN+rVV10": 608.5, "r²SCAN": 575.9, "PBEsol": 535.4, "LDA": 547.6, "one-shot HSE06": 594.6, "HSE06": 591.0}, {"member": "Hf0.5Zr0.5O2", "note": "A film that we count as having left this phase is 0.49 J/m² lower in r²SCAN+rVV10. Any faces with which it leaves its phase are passed over, so its faces needn't be those that it has at other thicknesses. The bare film that its change counts from is only metastable, 0.64 J/m² over one that has left the phase, in r²SCAN+rVV10.", "r²SCAN+rVV10": 650.9, "r²SCAN": 615.8, "PBEsol": 569.9, "LDA": 584.6, "one-shot HSE06": 624.8, "HSE06": 622.2}], "agreement": {"margin": 3.0, "all methods": {"on_each_member's_sign": {"agree": 3, "disagree": 0}, "on_each_pair's_order": {"agree": 3, "disagree": 0}}, "r²SCAN against r²SCAN+rVV10": {"on_each_member's_sign": {"agree": 3, "disagree": 0}, "on_each_pair's_order": {"agree": 3, "disagree": 0}, "mean_difference": -34.9, "mean_absolute_difference_as_percent_of_the_mean_size": 5.3, "mean_absolute_difference_in_changes_between_members_as_percent_of_their_mean_size": 4.5}, "PBEsol against r²SCAN+rVV10": {"on_each_member's_sign": {"agree": 3, "disagree": 0}, "on_each_pair's_order": {"agree": 3, "disagree": 0}, "mean_difference": -82.0, "mean_absolute_difference_as_percent_of_the_mean_size": 12.5, "mean_absolute_difference_in_changes_between_members_as_percent_of_their_mean_size": 19.6}, "LDA against r²SCAN+rVV10": {"on_each_member's_sign": {"agree": 3, "disagree": 0}, "on_each_pair's_order": {"agree": 3, "disagree": 0}, "mean_difference": -67.8, "mean_absolute_difference_as_percent_of_the_mean_size": 10.4, "mean_absolute_difference_in_changes_between_members_as_percent_of_their_mean_size": 15.8}, "one-shot HSE06 against r²SCAN+rVV10": {"on_each_member's_sign": {"agree": 3, "disagree": 0}, "on_each_pair's_order": {"agree": 3, "disagree": 0}, "mean_difference": -25.6, "mean_absolute_difference_as_percent_of_the_mean_size": 3.9, "mean_absolute_difference_in_changes_between_members_as_percent_of_their_mean_size": 23.9}, "HSE06 against r²SCAN+rVV10": {"on_each_member's_sign": {"agree": 3, "disagree": 0}, "on_each_pair's_order": {"agree": 3, "disagree": 0}, "mean_difference": -28.4, "mean_absolute_difference_as_percent_of_the_mean_size": 4.3, "mean_absolute_difference_in_changes_between_members_as_percent_of_their_mean_size": 22.4}}}, {"quantity": "the film's gap, in eV", "methods_and_checks": ["Single points, in VASP unless another code is named, on r²SCAN+rVV10 structures that the learned potential PET-MAD searched, at 0 K with static nuclei. One-shot HSE06 is HSE06's energy and levels on r²SCAN+rVV10's orbitals, without self-consistency. The crystals' ionisation energies in HSE06, one-shot or self-consistent, against 9 from photoemission on oxides and GaN: 7% off on average (our mark is 10%), and 3 are too large in size; the changes between them are 71% off (mark 50%), and 24 of 27 go the right way. This missed our marks. A search with twice the effort, from another seed, found a lower form, by over 0.02 J/m², in 3 of 34 films with an ending or moved ions that keep their phase. The largest gain was 0.09 J/m², or 8% of their mean surface energy. The records give the forms so found, but a film with no such start may have missed as much. One-shot gaps are wider than self-consistent ones by 10% in TiO2, 32% in CeO2, and within 5% of them in our other compounds that had both."], "members": [{"member": "HfO2", "note": "A film that we count as having left this phase is 0.59 J/m² lower in r²SCAN+rVV10. Any faces with which it leaves its phase are passed over, so its faces needn't be those that it has at other thicknesses.", "r²SCAN+rVV10": 4.43, "one-shot HSE06": 5.82, "HSE06": 5.67}, {"member": "ZrO2", "note": "A film that we count as having left this phase is 0.42 J/m² lower in r²SCAN+rVV10. Any faces with which it leaves its phase are passed over, so its faces needn't be those that it has at other thicknesses. The bare film that its change counts from is only metastable, 0.54 J/m² over one that has left the phase, in r²SCAN+rVV10.", "r²SCAN+rVV10": 3.75, "one-shot HSE06": 5.13, "HSE06": 5.0}, {"member": "Hf0.5Zr0.5O2", "note": "A film that we count as having left this phase is 0.49 J/m² lower in r²SCAN+rVV10. Any faces with which it leaves its phase are passed over, so its faces needn't be those that it has at other thicknesses. The bare film that its change counts from is only metastable, 0.64 J/m² over one that has left the phase, in r²SCAN+rVV10.", "r²SCAN+rVV10": 3.94, "one-shot HSE06": 5.35, "HSE06": 5.21}], "agreement": {"margin": 0.05, "all methods": {"on_each_member's_sign": {"agree": 3, "disagree": 0}, "on_each_pair's_order": {"agree": 3, "disagree": 0}}, "one-shot HSE06 against r²SCAN+rVV10": {"on_each_member's_sign": {"agree": 3, "disagree": 0}, "on_each_pair's_order": {"agree": 3, "disagree": 0}, "mean_difference": 1.39, "mean_absolute_difference_as_percent_of_the_mean_size": 34.5, "mean_absolute_difference_in_changes_between_members_as_percent_of_their_mean_size": 4.4}, "HSE06 against r²SCAN+rVV10": {"on_each_member's_sign": {"agree": 3, "disagree": 0}, "on_each_pair's_order": {"agree": 3, "disagree": 0}, "mean_difference": 1.25, "mean_absolute_difference_as_percent_of_the_mean_size": 31.0, "mean_absolute_difference_in_changes_between_members_as_percent_of_their_mean_size": 4.4}}}, {"quantity": "the crystal's ionisation energy through the film's faces, as their mean, in eV", "methods_and_checks": ["Single points, in VASP unless another code is named, on r²SCAN+rVV10 structures that the learned potential PET-MAD searched, at 0 K with static nuclei. One-shot HSE06 is HSE06's energy and levels on r²SCAN+rVV10's orbitals, without self-consistency. The crystals' ionisation energies in HSE06, one-shot or self-consistent, against 9 from photoemission on oxides and GaN: 7% off on average (our mark is 10%), and 3 are too large in size; the changes between them are 71% off (mark 50%), and 24 of 27 go the right way. This missed our marks. A search with twice the effort, from another seed, found a lower form, by over 0.02 J/m², in 3 of 34 films with an ending or moved ions that keep their phase. The largest gain was 0.09 J/m², or 8% of their mean surface energy. The records give the forms so found, but a film with no such start may have missed as much. One-shot gaps are wider than self-consistent ones by 10% in TiO2, 32% in CeO2, and within 5% of them in our other compounds that had both."], "members": [{"member": "HfO2", "note": "A film that we count as having left this phase is 0.59 J/m² lower in r²SCAN+rVV10. Any faces with which it leaves its phase are passed over, so its faces needn't be those that it has at other thicknesses.", "r²SCAN+rVV10": 8.0, "one-shot HSE06": 8.71, "HSE06": 8.75}, {"member": "ZrO2", "note": "A film that we count as having left this phase is 0.42 J/m² lower in r²SCAN+rVV10. Any faces with which it leaves its phase are passed over, so its faces needn't be those that it has at other thicknesses. The bare film that its change counts from is only metastable, 0.54 J/m² over one that has left the phase, in r²SCAN+rVV10.", "r²SCAN+rVV10": 8.09, "one-shot HSE06": 8.81, "HSE06": 8.85}, {"member": "Hf0.5Zr0.5O2", "note": "A film that we count as having left this phase is 0.49 J/m² lower in r²SCAN+rVV10. Any faces with which it leaves its phase are passed over, so its faces needn't be those that it has at other thicknesses. The bare film that its change counts from is only metastable, 0.64 J/m² over one that has left the phase, in r²SCAN+rVV10.", "r²SCAN+rVV10": 7.96, "one-shot HSE06": 8.67, "HSE06": 8.69}], "agreement": {"margin": 0.05, "all methods": {"on_each_member's_sign": {"agree": 3, "disagree": 0}, "on_each_pair's_order": {"agree": 2, "disagree": 0, "too_close_to_tell": 1}}, "one-shot HSE06 against r²SCAN+rVV10": {"on_each_member's_sign": {"agree": 3, "disagree": 0}, "on_each_pair's_order": {"agree": 2, "disagree": 0, "too_close_to_tell": 1}, "mean_difference": 0.713, "mean_absolute_difference_as_percent_of_the_mean_size": 8.9, "mean_absolute_difference_in_changes_between_members_as_percent_of_their_mean_size": 7.7}, "HSE06 against r²SCAN+rVV10": {"on_each_member's_sign": {"agree": 3, "disagree": 0}, "on_each_pair's_order": {"agree": 2, "disagree": 0, "too_close_to_tell": 1}, "mean_difference": 0.747, "mean_absolute_difference_as_percent_of_the_mean_size": 9.3, "mean_absolute_difference_in_changes_between_members_as_percent_of_their_mean_size": 23.1}}}, {"quantity": "the energy of the change from the bare film, against free O2 at 0 K, in eV for each (O added as a peroxide)", "methods_and_checks": ["Single points, in VASP unless another code is named, on r²SCAN+rVV10 structures that the learned potential PET-MAD searched, at 0 K with static nuclei. One-shot HSE06 is HSE06's energy and levels on r²SCAN+rVV10's orbitals, without self-consistency. It hasn't been checked against measurements. A search with twice the effort, from another seed, found a lower form, by over 0.02 J/m², in 3 of 34 films with an ending or moved ions that keep their phase. The largest gain was 0.09 J/m², or 8% of their mean surface energy. The records give the forms so found, but a film with no such start may have missed as much."], "members": [{"member": "HfO2", "note": "A film that we count as having left this phase is 0.59 J/m² lower in r²SCAN+rVV10. Any faces with which it leaves its phase are passed over, so its faces needn't be those that it has at other thicknesses.", "r²SCAN+rVV10": -0.248, "r²SCAN": -0.124, "PBEsol": -0.255, "LDA": -0.572, "one-shot HSE06": 0.046, "HSE06": 0.044}, {"member": "ZrO2", "note": "A film that we count as having left this phase is 0.42 J/m² lower in r²SCAN+rVV10. Any faces with which it leaves its phase are passed over, so its faces needn't be those that it has at other thicknesses. The bare film that its change counts from is only metastable, 0.54 J/m² over one that has left the phase, in r²SCAN+rVV10.", "r²SCAN+rVV10": -0.243, "r²SCAN": -0.118, "PBEsol": -0.272, "LDA": -0.596, "one-shot HSE06": 0.041, "HSE06": 0.028}, {"member": "Hf0.5Zr0.5O2", "note": "A film that we count as having left this phase is 0.49 J/m² lower in r²SCAN+rVV10. Any faces with which it leaves its phase are passed over, so its faces needn't be those that it has at other thicknesses. The bare film that its change counts from is only metastable, 0.64 J/m² over one that has left the phase, in r²SCAN+rVV10.", "r²SCAN+rVV10": -0.253, "r²SCAN": -0.133, "PBEsol": -0.269, "LDA": -0.583, "one-shot HSE06": 0.026, "HSE06": 0.02}], "agreement": {"margin": 0.03, "all methods": {"on_each_member's_sign": {"agree": 0, "disagree": 2, "too_close_to_tell": 1}, "on_each_pair's_order": {"agree": 0, "disagree": 0, "too_close_to_tell": 3}}, "r²SCAN against r²SCAN+rVV10": {"on_each_member's_sign": {"agree": 3, "disagree": 0}, "on_each_pair's_order": {"agree": 0, "disagree": 0, "too_close_to_tell": 3}, "mean_difference": 0.123, "mean_absolute_difference_as_percent_of_the_mean_size": 49.6, "mean_absolute_difference_in_changes_between_members_as_percent_of_their_mean_size": null}, "PBEsol against r²SCAN+rVV10": {"on_each_member's_sign": {"agree": 3, "disagree": 0}, "on_each_pair's_order": {"agree": 0, "disagree": 0, "too_close_to_tell": 3}, "mean_difference": -0.0173, "mean_absolute_difference_as_percent_of_the_mean_size": 7.0, "mean_absolute_difference_in_changes_between_members_as_percent_of_their_mean_size": null}, "LDA against r²SCAN+rVV10": {"on_each_member's_sign": {"agree": 3, "disagree": 0}, "on_each_pair's_order": {"agree": 0, "disagree": 0, "too_close_to_tell": 3}, "mean_difference": -0.336, "mean_absolute_difference_as_percent_of_the_mean_size": 135.3, "mean_absolute_difference_in_changes_between_members_as_percent_of_their_mean_size": null}, "one-shot HSE06 against r²SCAN+rVV10": {"on_each_member's_sign": {"agree": 0, "disagree": 2, "too_close_to_tell": 1}, "on_each_pair's_order": {"agree": 0, "disagree": 0, "too_close_to_tell": 3}, "mean_difference": 0.286, "mean_absolute_difference_as_percent_of_the_mean_size": 115.2, "mean_absolute_difference_in_changes_between_members_as_percent_of_their_mean_size": null}, "HSE06 against r²SCAN+rVV10": {"on_each_member's_sign": {"agree": 0, "disagree": 1, "too_close_to_tell": 2}, "on_each_pair's_order": {"agree": 0, "disagree": 0, "too_close_to_tell": 3}, "mean_difference": 0.279, "mean_absolute_difference_as_percent_of_the_mean_size": 112.4, "mean_absolute_difference_in_changes_between_members_as_percent_of_their_mean_size": null}}}, {"quantity": "the mean surface stress, in N/m", "methods_and_checks": ["Single points, in VASP unless another code is named, on r²SCAN+rVV10 structures that the learned potential PET-MAD searched, at 0 K with static nuclei. One-shot HSE06 is HSE06's energy and levels on r²SCAN+rVV10's orbitals, without self-consistency. It hasn't been checked against measurements. A search with twice the effort, from another seed, found a lower form, by over 0.02 J/m², in 3 of 34 films with an ending or moved ions that keep their phase. The largest gain was 0.09 J/m², or 8% of their mean surface energy. The records give the forms so found, but a film with no such start may have missed as much."], "members": [{"member": "HfO2", "note": "A film that we count as having left this phase is 0.59 J/m² lower in r²SCAN+rVV10. Any faces with which it leaves its phase are passed over, so its faces needn't be those that it has at other thicknesses.", "r²SCAN+rVV10": 4.39}, {"member": "ZrO2", "note": "A film that we count as having left this phase is 0.42 J/m² lower in r²SCAN+rVV10. Any faces with which it leaves its phase are passed over, so its faces needn't be those that it has at other thicknesses. The bare film that its change counts from is only metastable, 0.54 J/m² over one that has left the phase, in r²SCAN+rVV10.", "r²SCAN+rVV10": 4.87}, {"member": "Hf0.5Zr0.5O2", "note": "A film that we count as having left this phase is 0.49 J/m² lower in r²SCAN+rVV10. Any faces with which it leaves its phase are passed over, so its faces needn't be those that it has at other thicknesses. The bare film that its change counts from is only metastable, 0.64 J/m² over one that has left the phase, in r²SCAN+rVV10.", "r²SCAN+rVV10": 4.24}]}]}